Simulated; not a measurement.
{"material": "amorphous SiO₂/largely crystalline HfO₂ with an oxide layer of 75% Sr and 25% Lu", "family": "dipole layers between amorphous silica and largely crystalline hafnia", "design": {"dopant": "Sr", "codopant": "Lu", "share": 25}, "added_cations_1e14_per_cm2": {"Lu": 1.81, "Sr": 5.44}, "method": "Learned potentials made this structure. NEP89 quenched the two films, and PET-MAD relaxed them, and then, with every mass set to 25 u, melted the middle of the stack at 5000 K, held it at 3200 K for 4.5 ps, cooled it to 1400 K in 9 ps and then to 100 K, and relaxed it. r²SCAN at 500 eV (PAW, Γ point, dipole correction) then relaxed it for up to 12 steps, towards 0.12 eV/Å. Atoms tagged 0 stayed where the potentials put them, and those tagged 2 moved as one body. The undoped stacks' and crystalline oxides' values were calculated beforehand in the DFT code, with the same PAW files. A threshold shift is the vacuum step of a blank, which is the same stack with a layer of HfO₂, less this stack's.", "check_against_measurements": "This method missed its check: for six elements, differences between mean shifts were 0.32 V off, where 0.25 was allowed and predicting no change gives 0.44. That supports a large change's direction, and not its size. The other quantities are unchecked. No measured shift was compared for Lu. Measured with Sr alone, in other stacks: the most negative of five caps of unknown dose (Kirsch et al., Applied Physics Letters, 2008), whose shifts were 0.25 to 0.6 V in size (Sivasubramani et al., VLSI Symposium 2007).", "limits": "There is no silicon channel, gate metal or fixed charge, and the layer was put at the interface by hand. The potentials have no explicit long-range electrostatics. PET-MAD's energies favour large dipoles more than r²SCAN's do, so it probably exaggerates differences between layers. The slab's free faces can set its gap. The melt's height is fixed by an assumed volume for each oxide, which the added thickness mostly repeats.", "note": "This is one small glass. Its step scatters from glass to glass by 0.6 to 1.2 V, depending on the layer, so only the mean of many is a prediction. A state's shares are as the DFT code divides it among the atoms, and another division would give other shares.", "zero_of_the_shifts": "The blank only adds HfO₂ to HfO₂, which should shift nothing, yet its vacuum step lies 0.26 ± 0.05 V from that of the stack with no layer, for an unknown cause. So the zero of these shifts is unsure by about that much, and those from the blank were mostly more negative than the measured ones.", "threshold_shift_of_all_cells_V": {"mean": -1.041, "standard_error": 0.085, "cells": 128, "mean_from_the_stack_with_no_layer": -0.776}, "r2SCAN": {"vacuum_step_hafnia_less_silica_eV": -0.643, "slab_gap_eV": 4.121, "highest_filled_state_shares": {"O": 0.94, "Si": 0.0, "Hf": 0.04, "Sr": 0.01, "Lu": 0.01}, "lowest_empty_state_shares": {"O": 0.4, "Si": 0.0, "Hf": 0.59, "Sr": 0.0, "Lu": 0.0}, "threshold_shift_V": -0.982, "largest_force_left_eV_per_angstrom": 0.367, "dopants": {"Lu": {"effective_coordination_number": 5.79, "oxygen_bond_angstrom": 2.231, "share_of_its_oxygens_on_Si": 0.45, "share_of_its_oxygens_on_Hf": 0.55}, "Sr": {"effective_coordination_number": 5.46, "oxygen_bond_angstrom": 2.558, "share_of_its_oxygens_on_Si": 0.54, "share_of_its_oxygens_on_Hf": 0.54}}, "Si_O_Si_bridges": 43, "oxygens_on_one_Si": 10, "O_O_bonds": 0}, "structure_from_the_learned_potentials": {"cell_angstrom": [10.5, 10.5, 29.0], "elements": "O Si O O O O O O O O O O O Si Si Si O O Si Si O O O O Si Si O Si Si O Si O Si O O O O Si O Si Si O O O Si O O O O O Si O O O O O O O Si O Si O Si O O Si Si Si Si O O O O Hf O O O Hf O O O Hf O O Hf O O Hf Hf O O Hf O O O O Hf O O O O Hf Hf O Hf O Hf Hf O Hf O O O Hf O O Hf O O Hf O O O Hf Hf O Hf O O O O Hf Hf O O Hf O O O O O Hf O O O Sr O Sr O O O Sr O Lu Sr Sr Lu O Sr O O", "tags": "10011000111011110011001000001110011011000111110101101001111000011100110012112122211122112221111112212122222121121222112122112111221221122111222111111111111111111", "positions_angstrom": [[8.435, 0.351, 11.088], [8.002, 7.991, 6.014], [7.133, 3.147, 7.385], [7.812, 6.597, 9.513], [8.789, 7.926, 13.31], [8.863, 3.274, 5.477], [6.727, 7.056, 5.627], [1.797, 2.548, 8.464], [6.632, 6.169, 13.955], [0.735, 7.245, 12.848], [3.01, 4.44, 10.705], [3.029, 1.208, 6.55], [0.045, 9.584, 11.988], [6.998, 1.05, 10.914], [10.374, 3.157, 12.075], [2.275, 7.155, 12.292], [7.755, 9.486, 5.352], [6.931, 1.698, 5.128], [2.9, 4.26, 12.336], [4.204, 9.439, 12.365], [6.109, 5.636, 7.76], [7.339, 0.576, 7.488], [7.096, 8.419, 15.284], [2.779, 5.827, 8.366], [5.842, 5.8, 6.173], [6.678, 1.872, 8.255], [9.803, 2.257, 7.933], [6.895, 0.259, 5.93], [5.026, 9.401, 9.471], [9.039, 9.893, 16.655], [10.303, 8.57, 13.269], [10.271, 7.116, 8.145], [10.006, 3.238, 6.614], [2.986, 8.467, 12.909], [4.186, 3.538, 12.903], [5.298, 10.439, 5.932], [5.035, 5.899, 10.06], [5.812, 9.342, 14.723], [10.113, 4.796, 7.06], [2.876, 5.554, 6.766], [8.895, 7.682, 8.804], [6.554, 1.742, 12.273], [5.585, 8.979, 13.128], [7.122, 2.228, 9.766], [7.795, 7.186, 14.386], [0.03, 3.047, 10.436], [8.03, 8.326, 7.599], [1.44, 3.574, 12.621], [1.516, 6.285, 6.181], [6.068, 10.49, 10.07], [9.781, 10.109, 10.648], [4.183, 9.732, 8.098], [3.898, 0.448, 12.743], [0.881, 2.665, 5.965], [4.234, 6.1, 6.042], [9.35, 8.772, 9.865], [2.856, 5.8, 12.982], [4.137, 9.105, 10.776], [3.356, 5.791, 9.893], [3.01, 3.944, 6.572], [10.464, 6.344, 6.721], [6.355, 4.455, 5.358], [4.367, 0.51, 7.135], [9.342, 4.295, 12.536], [0.26, 0.56, 9.747], [6.212, 6.546, 9.087], [2.219, 2.569, 6.884], [7.271, 3.165, 5.772], [0.363, 2.101, 9.173], [5.778, 8.076, 8.982], [9.401, 7.14, 5.715], [5.075, 1.674, 8.038], [9.056, 7.355, 17.945], [9.201, 10.047, 23.444], [3.234, 6.769, 18.084], [3.939, 7.489, 20.274], [5.701, 8.584, 22.051], [9.245, 6.563, 19.723], [2.201, 0.807, 21.864], [2.202, 3.332, 22.052], [7.452, 0.841, 23.82], [7.285, 4.781, 16.038], [2.003, 9.112, 17.219], [3.529, 1.416, 15.436], [7.45, 7.465, 22.34], [3.95, 6.092, 23.812], [4.11, 3.484, 17.347], [2.39, 2.875, 16.416], [2.202, 10.049, 23.445], [3.952, 8.899, 23.872], [9.199, 0.801, 21.861], [6.052, 10.47, 19.741], [7.191, 3.626, 17.718], [9.539, 1.508, 17.982], [1.148, 3.742, 17.862], [6.6, 3.432, 14.751], [9.32, 0.694, 19.776], [3.952, 0.841, 23.815], [2.202, 8.582, 22.053], [7.938, 9.774, 19.264], [5.702, 6.058, 21.859], [2.227, 1.039, 19.743], [3.951, 2.216, 22.345], [9.201, 3.327, 22.056], [5.701, 4.801, 23.441], [7.448, 3.651, 23.87], [3.95, 7.468, 22.342], [0.454, 10.455, 16.992], [7.45, 8.899, 23.867], [5.468, 6.722, 19.128], [7.369, 1.646, 20.144], [0.452, 3.648, 23.87], [5.826, 8.823, 18.374], [5.702, 10.05, 23.444], [9.203, 8.578, 22.052], [0.448, 6.089, 23.82], [7.754, 8.647, 17.438], [3.797, 2.287, 20.142], [9.205, 6.051, 21.86], [2.32, 8.222, 19.096], [2.196, 6.056, 21.862], [3.952, 3.651, 23.87], [0.447, 2.028, 20.265], [9.721, 3.462, 17.858], [0.451, 7.462, 22.346], [0.296, 9.344, 14.563], [5.496, 3.108, 18.648], [7.314, 7.112, 20.125], [0.452, 8.898, 23.872], [7.451, 6.092, 23.812], [0.524, 10.098, 19.202], [2.201, 4.8, 23.444], [7.45, 2.214, 22.346], [9.169, 3.863, 16.001], [2.259, 4.488, 15.359], [0.452, 2.213, 22.344], [5.701, 3.333, 22.05], [6.295, 0.351, 14.968], [6.155, 6.223, 17.174], [0.64, 7.309, 20.081], [5.704, 0.807, 21.863], [9.201, 4.799, 23.444], [0.449, 0.839, 23.816], [0.688, 1.52, 15.76], [5.46, 1.026, 18.231], [3.918, 6.299, 15.815], [10.097, 1.792, 12.854], [0.166, 5.208, 14.453], [8.662, 6.319, 15.429], [2.531, 6.966, 10.698], [9.385, 4.717, 19.313], [2.562, 4.779, 19.668], [4.534, 8.901, 15.584], [3.914, 10.374, 17.047], [6.828, 4.335, 12.344], [1.62, 0.714, 13.612], [5.082, 1.901, 13.98], [2.234, 1.187, 17.782], [8.607, 1.532, 14.832], [3.474, 9.939, 19.437], [5.063, 4.834, 19.525]]}, "structure_after_r2SCAN": {"cell_angstrom": [10.5, 10.5, 29.0], "elements": "O Si O O O O O O O O O O O Si Si Si O O Si Si O O O O Si Si O Si Si O Si O Si O O O O Si O Si Si O O O Si O O O O O Si O O O O O O O Si O Si O Si O O Si Si Si Si O O O O Hf O O O Hf O O O Hf O O Hf O O Hf Hf O O Hf O O O O Hf O O O O Hf Hf O Hf O Hf Hf O Hf O O O Hf O O Hf O O Hf O O O Hf Hf O Hf O O O O Hf Hf O O Hf O O O O O Hf O O O Sr O Sr O O O Sr O Lu Sr Sr Lu O Sr O O", "tags": "10011000111011110011001000001110011011000111110101101001111000011100110012112122211122112221111112212122222121121222112122112111221221122111222111111111111111111", "positions_angstrom": [[8.434, 0.267, 11.052], [8.002, 7.991, 6.014], [7.133, 3.147, 7.385], [7.824, 6.593, 9.504], [8.812, 7.895, 13.151], [8.863, 3.274, 5.477], [6.727, 7.056, 5.627], [1.797, 2.548, 8.464], [6.574, 6.302, 13.045], [0.751, 7.116, 12.836], [3.064, 4.375, 10.676], [3.029, 1.208, 6.55], [0.11, 9.5, 11.932], [6.994, 0.95, 10.901], [10.398, 3.128, 11.978], [2.291, 7.072, 12.284], [7.755, 9.486, 5.352], [6.931, 1.698, 5.128], [2.928, 4.184, 12.307], [4.168, 9.38, 12.215], [6.109, 5.636, 7.76], [7.339, 0.576, 7.488], [7.012, 8.072, 15.013], [2.779, 5.827, 8.366], [5.842, 5.8, 6.173], [6.678, 1.872, 8.255], [9.803, 2.257, 7.933], [6.895, 0.259, 5.93], [5.024, 9.343, 9.43], [9.12, 8.929, 16.587], [10.32, 8.448, 13.172], [10.271, 7.116, 8.145], [10.006, 3.238, 6.614], [2.938, 8.45, 12.822], [4.195, 3.414, 12.851], [5.298, 10.439, 5.932], [5.028, 5.901, 10.036], [5.802, 9.103, 14.526], [10.113, 4.796, 7.06], [2.876, 5.554, 6.766], [8.895, 7.682, 8.804], [6.608, 1.605, 12.296], [5.566, 8.932, 12.907], [7.1, 2.174, 9.785], [7.682, 6.968, 13.922], [0.016, 3.131, 10.343], [8.03, 8.326, 7.599], [1.44, 3.542, 12.526], [1.516, 6.285, 6.181], [6.041, 10.425, 10.07], [9.819, 10.093, 10.633], [4.183, 9.732, 8.098], [3.892, 0.418, 12.481], [0.881, 2.665, 5.965], [4.234, 6.1, 6.042], [9.393, 8.771, 9.833], [2.911, 5.729, 12.978], [4.066, 8.974, 10.649], [3.364, 5.748, 9.885], [3.01, 3.944, 6.572], [10.464, 6.344, 6.721], [6.355, 4.455, 5.358], [4.367, 0.51, 7.135], [9.33, 4.17, 12.547], [0.28, 0.584, 9.759], [6.222, 6.539, 9.09], [2.219, 2.569, 6.884], [7.271, 3.165, 5.772], [0.366, 2.111, 9.157], [5.8, 8.058, 8.894], [9.401, 7.14, 5.715], [5.075, 1.674, 8.038], [8.781, 6.288, 17.566], [9.093, 9.361, 23.109], [2.781, 6.132, 17.702], [3.784, 6.774, 19.917], [5.593, 7.897, 21.716], [9.201, 5.764, 19.417], [2.093, 0.12, 21.529], [2.094, 2.646, 21.717], [7.344, 0.154, 23.485], [7.358, 4.403, 16.051], [1.906, 8.585, 16.851], [3.395, 0.949, 15.151], [7.342, 6.779, 22.005], [3.842, 5.405, 23.476], [4.141, 2.768, 17.09], [2.351, 2.422, 16.208], [2.094, 9.362, 23.11], [3.844, 8.213, 23.536], [9.091, 0.115, 21.526], [5.946, 9.798, 19.443], [7.18, 3.032, 17.524], [9.415, 0.782, 17.644], [1.173, 3.207, 17.682], [6.559, 3.337, 14.624], [9.269, -0.086, 19.424], [3.844, 0.155, 23.48], [2.094, 7.896, 21.718], [7.841, 9.044, 18.996], [5.594, 5.372, 21.524], [2.126, 0.403, 19.43], [3.843, 1.53, 22.01], [9.093, 2.64, 21.72], [5.593, 4.114, 23.106], [7.34, 2.965, 23.535], [3.842, 6.781, 22.007], [0.351, 9.914, 16.547], [7.342, 8.213, 23.532], [5.471, 6.104, 19.036], [7.229, 0.998, 19.811], [0.344, 2.962, 23.535], [5.725, 8.109, 18.207], [5.594, 9.364, 23.109], [9.095, 7.892, 21.717], [0.34, 5.403, 23.485], [7.626, 7.822, 17.193], [3.735, 1.609, 19.838], [9.097, 5.364, 21.524], [2.119, 7.643, 18.728], [2.088, 5.369, 21.526], [3.844, 2.964, 23.535], [0.32, 1.355, 19.91], [9.798, 2.736, 17.619], [0.343, 6.775, 22.01], [0.312, 9.229, 14.475], [5.52, 2.416, 18.44], [7.299, 6.429, 19.866], [0.344, 8.212, 23.537], [7.343, 5.406, 23.477], [0.496, 9.39, 18.959], [2.093, 4.113, 23.108], [7.342, 1.528, 22.011], [9.228, 3.541, 15.893], [2.288, 4.046, 15.156], [0.344, 1.527, 22.009], [5.593, 2.647, 21.715], [6.264, 0.112, 14.838], [6.143, 5.823, 16.988], [0.496, 6.638, 19.755], [5.596, 0.121, 21.528], [9.093, 4.112, 23.109], [0.341, 0.152, 23.481], [0.507, 1.253, 15.544], [5.388, 0.353, 17.925], [3.872, 5.923, 15.606], [10.145, 1.679, 12.592], [0.159, 5.016, 14.498], [8.385, 5.931, 14.938], [2.484, 6.871, 10.692], [9.393, 3.904, 19.114], [2.548, 4.235, 19.376], [4.523, 8.547, 15.323], [3.765, 9.908, 16.766], [6.81, 4.197, 12.137], [1.621, 0.601, 13.382], [5.033, 1.725, 13.914], [2.059, 0.635, 17.476], [8.534, 1.453, 14.413], [3.369, 9.31, 19.087], [5.014, 4.196, 19.168]]}, "run_times": ["melt and quench of 2 cells with the learned potential PET-MAD, 64 runs (161 atoms): 2,335 to 5,266 s each on 4 vCPUs (AMD EPYC, Intel Xeon).", "r²SCAN relaxation, 128 runs (161 atoms): 110 to 1,275 s each on 16 vCPUs (AMD EPYC, Intel Xeon).", "HSE06 single point, 4 runs (161 atoms): 382 to 676 s each on 16 vCPUs (AMD EPYC)."]}